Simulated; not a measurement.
{"formula": "TiW3", "space_group": "Immm", "property": "shifts of the vibrations at Γ with pressure", "method": {"name": "harmonic modes at Γ, from force constants by perturbation theory in r²SCAN, in cells with 2% less and more volume, with the shape and atoms relaxed", "program": "The DFT code, with our own scripts for the modes and their slopes", "known_error": "In our only test on a metal, Sb, the slope was nearly twice the measured one, while in 14 insulators without moments, half of 62 measured slopes, all under 10 cm⁻¹ per GPa, were met within 0.4."}, "notes": ["A Grüneisen parameter is −d ln ν/d ln V, and a slope is that times the frequency over the bulk modulus, both at zero pressure and 0 K.", "In our tests, two codes' Grüneisen parameters differed by up to 0.15 for lines above 170 cm⁻¹, and mostly by up to 0.4 for those from 90 to 150, and none under 90 was compared. For a line near 90 cm⁻¹ that pressure softens fast, they were −5.9 and −4.4.", "In our tests on 20 non-magnetic metals in r²SCAN, 1.5 times the k-points along each axis changed the highest line's Grüneisen parameter by 3% or less in 18, and by 10 and 14% in the other two.", "The k-points can move a metal's low modes far: in our tests a denser mesh raised one by half in one metal, and made a large imaginary one real in another.", "The values leave out spin–orbit coupling."], "caution": "Some of these results are doubtful; see the notes after them.", "structure": {"cell": {"a": 3.159, "b": 4.448, "c": 9.016}, "sites": [["Ti", "2a", 0, 0, 0], ["W", "2c", 0.5, 0.5, 0], ["W", "4j", 0.5, 0, 0.2562]], "relaxed_in": "r²SCAN", "starting_structure": "a calculated one, made by putting other elements into a structure from the Materials Project or the Crystallography Open Database and relaxing it with the learned potential PET-OMat"}, "values": {"highest_mode_slope_cm-1_per_GPa": 2.0, "highest_mode_gruneisen_parameter": 1.68, "least_gruneisen_parameter_of_modes_from_50_cm-1": 1.08, "modes": [{"frequency_cm-1": 147, "symmetry": "B2u", "allowed_in": "infrared", "gruneisen_parameter": 1.1, "slope_cm-1_per_GPa": 0.7, "kinetic_energy_and_motion": "W 96%"}, {"frequency_cm-1": 154, "symmetry": "B3u", "allowed_in": "infrared", "gruneisen_parameter": 1.7, "slope_cm-1_per_GPa": 1.0, "kinetic_energy_and_motion": "W 99%"}, {"frequency_cm-1": 170, "symmetry": "B2g", "allowed_in": "Raman", "gruneisen_parameter": 1.98, "slope_cm-1_per_GPa": 1.3, "kinetic_energy_and_motion": "W 100%"}, {"frequency_cm-1": 172, "symmetry": "Ag", "allowed_in": "Raman", "gruneisen_parameter": 1.08, "slope_cm-1_per_GPa": 0.7, "kinetic_energy_and_motion": "W 100%"}, {"frequency_cm-1": 190, "symmetry": "B1u", "allowed_in": "infrared", "gruneisen_parameter": 1.65, "slope_cm-1_per_GPa": 1.2, "kinetic_energy_and_motion": "W 93%"}, {"frequency_cm-1": 198, "symmetry": "B3g", "allowed_in": "Raman", "gruneisen_parameter": 2.39, "slope_cm-1_per_GPa": 1.9, "kinetic_energy_and_motion": "W 100%"}, {"frequency_cm-1": 270, "symmetry": "B3u", "allowed_in": "infrared", "gruneisen_parameter": 1.38, "slope_cm-1_per_GPa": 1.5, "kinetic_energy_and_motion": "Ti 91%"}, {"frequency_cm-1": 277, "symmetry": "B1u", "allowed_in": "infrared", "gruneisen_parameter": 1.89, "slope_cm-1_per_GPa": 2.0, "kinetic_energy_and_motion": "Ti 85%"}, {"frequency_cm-1": 304, "symmetry": "B2u", "allowed_in": "infrared", "gruneisen_parameter": 1.68, "slope_cm-1_per_GPa": 2.0, "kinetic_energy_and_motion": "Ti 88%"}], "bulk_modulus_GPa": 256, "percent_change_of_axes_for_1_percent_of_volume": {"a": 0.3, "b": 0.31, "c": 0.39}}, "ground_state": {"method": "r²SCAN", "program": "dft", "energy_above_hull_meV_per_atom": 23, "magnetic_order": "none"}, "notes_on_the_results": {"notes": ["If it's really a metal, free electrons largely hide the infrared lines.", "A separate calculation of its harmonic spectrum, by frozen waves, found no imaginary mode at its own wavevectors."]}, "run_times": {"this_property": ["r²SCAN relaxation in a fixed cell, 8 runs (4 atoms, 3,456 k-points): from 10 s (1 step) to 16 s (3 steps) on 16 vCPUs (AMD EPYC), summing to 98 s.", "r²SCAN DFPT Γ-point phonons with their ground state, 3 runs (4 atoms, 3,456 k-points): 6.6 to 7.0 min each on 16 vCPUs (AMD EPYC), summing to 20 min.", "Together these used 5.9 vCPU-hours."]}}